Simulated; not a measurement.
{"formula": "Ca2SiSe4", "space_group": "Pnma", "property": "surface energy and band edges", "of": {"face": "(1 1 0)", "termination": "Se, with Se at 0.72 Å beneath it as cut"}, "method": {"name": "r²SCAN+rVV10 on a slab, with HSE06 for the band edges that are marked so", "program": "dft", "known_error": "In our tests on ten faces, ionisation energies were on average 0.4 eV off in HSE06 and 0.8 in r²SCAN, and up to 1.1 and 1.7 too low (MgO), and seven faces' affinities 0.3 and 0.4 eV off on average, and up to 0.9 and 1.2; the surface energy is untested."}, "notes": ["The band edges are the crystal's own, and leave out the face's states in the gap.", "The cut isn't flat, but goes round some atoms.", "The cut breaks 9.3 Ca–Se (2.89 to 2.99 Å) and 1.9 Si–Se (2.29 Å) bonds per nm², for the two new faces together.", "The slab is bare and stoichiometric. A learned potential (PET-OMat) chose its cut and starting positions, from which r²SCAN+rVV10 relaxed it, with its middle held. A reconstruction may have been missed.", "The remaining notes are on the crystal's structure and ground state.", "The gap in r²SCAN+rVV10 is typically 20 to 30% too narrow, by our tests."], "caution": "Some of these results are doubtful; see the notes after them.", "structure": {"cell": {"a": 14.038, "b": 8.527, "c": 6.521}, "sites": [["Ca", "4a", 0, 0, 0], ["Ca", "4c", 0.2275, 0.25, 0.4767], ["Si", "4c", 0.4074, 0.25, 0.9005], ["Se", "4c", 0.0586, 0.25, 0.7297], ["Se", "4c", 0.4085, 0.25, 0.2464], ["Se", "8d", 0.1702, 0.5399, 0.2606]], "relaxed_in": "r²SCAN+rVV10", "starting_structure": "a calculated one from the Materials Project", "slab": {"atoms": 84, "thickness_A": 21.9, "surface_cell": {"a": 6.52, "b": 16.43, "gamma": 90.0}}}, "values": {"surface_energy_J_per_m2": 0.8, "ionisation_energy_eV": 6.53, "electron_affinity_eV": 3.68, "ionisation_energy_hse06_eV": 6.89, "electron_affinity_hse06_eV": 3.44, "gap_at_face_eV": 0.97, "filled_surface_states_above_valence_top_eV": 1.57, "empty_surface_states_below_conduction_bottom_eV": 0.31, "tensile_surface_stress_averaged_over_directions_N_per_m": 0.4, "outer_atoms_move_out_from_slab_middle_A": {"Se": -0.38}}, "ground_state": {"method": "r²SCAN+rVV10", "program": "dft", "energy_above_hull_meV_per_atom": 8, "magnetic_order": "none"}, "notes_on_the_results": {"notes": ["The face's states suggest that broken Si–Se bonds are left dangling, and a face that rebonds can have a far lower energy and other band edges.", "The remaining notes are on the crystal's structure and ground state.", "Learned potentials relaxed some other structures of this formula and put them higher, and DFT didn't calculate them, so one may still be lower."]}, "run_times": {"this_property": ["The learned potential PET-OMat, first guess at the structure, which DFT may not use (28 atoms): 9 s on 4 vCPUs (AMD EPYC).", "The learned potential PET-OMat, screening and relaxations of candidate slabs, 3 runs (at most 128 atoms): from 86 s (1 face) to 6.8 min (13 faces) on 16 vCPUs, summing to 11 min.", "r²SCAN+rVV10 relaxation in a fixed cell, 2 runs (28 atoms, 6 k-points, cell with vacuum): 41 s (4 steps) and 78 s (5 steps) on 4 vCPUs.", "r²SCAN+rVV10 relaxation in a fixed cell, 7 runs (cell with vacuum): from 56 s (56 atoms, 6 k-points, 4 steps) to 9.3 min (168 atoms, 4 k-points, 6 steps) on 16 vCPUs (Intel Xeon), summing to 28 min.", "r²SCAN+rVV10 single point, 6 runs: from 24 s (28 atoms, 24 k-points) to 66 s (28 atoms, 12 k-points, cell with vacuum) on 4 vCPUs, summing to 5.2 min.", "r²SCAN+rVV10 single point, 11 runs: from 9 s (28 atoms, 24 k-points) to 6.4 min (168 atoms, 4 k-points, cell with vacuum) on 16 vCPUs, summing to 23 min.", "r²SCAN+rVV10 single point with band energies, 4 runs (cell with vacuum): from 2.8 min (56 atoms, 12 k-points, bands at 16 k-points) to 9.7 min (84 atoms, 10 k-points, bands at 14 k-points) on 16 vCPUs, summing to 25 min.", "r²SCAN+rVV10 single point with band energies (28 atoms, 18 k-points, bands at 1 k-point): 41 s on 4 vCPUs (Intel Xeon).", "HSE06 single point with band energies (28 atoms, 18 k-points, bands at 3 k-points): 63 s on 32 vCPUs (AMD EPYC).", "HSE06 single point, 3 runs (cell with vacuum): from 39 s (28 atoms, 4 k-points) to 2.3 min (56 atoms, 3 k-points) on 16 vCPUs, summing to 4.8 min.", "Together these used 26 vCPU-hours.", "These runs were for 5 cuts of its faces together."]}}